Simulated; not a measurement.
{"formula": "BiAsTeSe2", "space_group": "R3m", "property": "relaxed structure and formation energy", "method": {"name": "r²SCAN+rVV10", "program": "dft", "known_error": "On layered crystals in our tests, it missed measured formation enthalpies by 0.08 eV per atom and volumes by 1.9% on average. Its competing phases and elements may have used any of our builds. Put on one zero, their energies agreed within 0.13 meV per atom in nine of ten, but about one magnetic run in fifty ended in another state."}, "notes": ["A learned potential took the relaxation's first steps, and DFT finished it. No distortion of lower symmetry was looked for, except any that an order of spins or orbitals brings, so the crystal may be unstable against one.", "The values with spin–orbit coupling rest on a further run, with no atom moved. All the others leave it out. In our tests on four compounds of Pb, formation energies lay 0.12 eV per atom below measured enthalpies on average without the coupling, and 0.03 below with it.", "The hull is built from a list of measured and predicted phases of these elements, in the same method. Most of those were relaxed by a learned potential and then loosely by DFT, which in a few left the potential's cell as it was.", "Without spin–orbit coupling, which lowers free atoms of Tl, Pb, Bi and Po, the cohesive energy is too high.", "A label such as Se1 counts that element's sites, in the structure's order.", "Our list of phases has no other structure of this formula, so none was compared.", "Its two gaps alone don't show whether spin–orbit coupling has inverted the bands.", "Without spin–orbit coupling, the gap in r²SCAN+rVV10 of a compound of Pb, Bi or Po can be far wider than the real one, as it is in PbTe and Bi₂Te₃.", "With spin–orbit coupling a gap in r²SCAN+rVV10 is usually too narrow, unless the bands are inverted, so it needn't be nearer the real one than the gap without."], "caution": "Some of these results are doubtful; see the notes after them.", "structure": {"cell": {"a": 4.049, "c": 29.335}, "sites": [["Bi", "3a", 0, 0, 0], ["As", "3a", 0, 0, 0.21], ["Te", "3a", 0, 0, 0.8235], ["Se", "3a", 0, 0, 0.3888], ["Se", "3a", 0, 0, 0.601]], "relaxed_in": "r²SCAN+rVV10", "before_relaxation": {"source": "a calculated one, made by putting other elements into a structure from the Materials Project or the Crystallography Open Database and relaxing it with the learned potential PET-OMat", "space_group": "R3m", "cell": {"a": 4.101, "c": 30.331}, "sites": [["Bi", "3a", 0, 0, 0], ["As", "3a", 0, 0, 0.2144], ["Te", "3a", 0, 0, 0.8295], ["Se", "3a", 0, 0, 0.387], ["Se", "3a", 0, 0, 0.6026]]}}, "values": {"formation_energy_eV_per_atom": -0.234, "energy_above_hull_meV_per_atom": 10, "cohesive_energy_eV_per_atom": 2.94, "band_gap_eV": 0.47, "gap_is_direct": true, "least_direct_gap_eV": 0.47, "density_g_per_cm3": 6.81, "volume_Å3_per_atom": 27.77, "magnetic_order": "none", "formation_energy_with_spin_orbit_eV_per_atom": -0.182, "band_gap_with_spin_orbit_eV": 0.09, "least_direct_gap_with_spin_orbit_eV": 0.09, "dimensions_of_bonding": 2, "is_polar": true, "nearest_neighbours_Å": {"As–Te": 2.81, "Bi–Se": 2.85, "As–Se": 2.89}, "neighbours": {"Bi": "6 Se (3 at 2.85 and 3 at 3.03 Å) [BiSe₆ octahedron, angles 84 to 93°]", "As": "3 Te at 2.81 Å and 3 Se at 2.89 Å", "Te": "3 As at 2.81 Å", "Se1": "3 Bi at 2.85 Å", "Se2": "3 As at 2.89 Å and 3 Bi at 3.03 Å"}, "lowest_mixture_of_other_formulas": [{"formula": "Bi2Se3", "space_group": "R-3m", "share_of_atoms": 0.5, "formation_energy_eV_per_atom": -0.439, "structure_is_from": "the Materials Project"}, {"formula": "As2Te3", "space_group": "C2/m", "share_of_atoms": 0.333, "formation_energy_eV_per_atom": -0.007, "structure_is_from": "the Materials Project"}, {"formula": "As2Se3", "space_group": "P2_1/c", "share_of_atoms": 0.167, "formation_energy_eV_per_atom": -0.137, "structure_is_from": "the Materials Project"}], "energy_above_that_mixture_meV_per_atom": 10}, "notes_on_the_results": {"notes": ["With a gap as narrow as this crystal's, r²SCAN+rVV10 can put the wrong valley lowest, as it does in Ge.", "Through its 6 Se, Bi shares edges with 6 Bi. Through its 3 As, Te shares corners with 6 Te (Te–As–Te 92°).", "The strongest bonds, judged by their lengths, form layers, and the shortest contact between those is Te–Se at 3.78 Å.", "The formation energy is relative to rhombohedral Bi, grey As, trigonal Te and trigonal Se.", "No moments survive from a start with parallel spins.", "The band gap is direct, at Γ."]}, "run_times": {"relaxation_and_ground_state": ["r²SCAN+rVV10 single point, 2 runs (5 atoms, 100 k-points): 7 s and 12 s (spin-polarised) on 4 vCPUs (AMD EPYC).", "r²SCAN+rVV10 relaxation (5 atoms, 144 k-points, 8 steps): 24 s on 4 vCPUs (AMD EPYC).", "r²SCAN+rVV10 relaxation (5 atoms, 338 k-points, 6 steps): 12 s on 16 vCPUs (AMD EPYC).", "r²SCAN+rVV10 single point with band energies, 2 runs (5 atoms, 200 k-points): 9 s (bands at 3 k-points) and 19 s (bands at 104 k-points) on 4 vCPUs (AMD EPYC).", "r²SCAN+rVV10+SOC single point with band energies (5 atoms, 100 k-points, bands at 8 k-points): 20 s on 4 vCPUs (AMD EPYC).", "r²SCAN+rVV10+SOC single point with band energies (5 atoms, 100 k-points, with a search for the band edges over many further k-points): 19 s on 16 vCPUs (AMD EPYC).", "Together these used 14 vCPU-minutes."]}}